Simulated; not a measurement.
{"formula": "Li2BaSiO4", "space_group": "P6_3cm", "property": "lattice thermal conductivity", "of": {"temperature_K": 300}, "method": {"name": "the phonons' Boltzmann equation with three-phonon, four-phonon and isotope scattering, and wave-like tunnelling between branches, on forces from r²SCAN", "program": "The DFT code, phono3py 4.13 and FourPhonon 1.3, with our own scripts for the force constants", "known_error": "In our test of r²SCAN near 300 K on 7 crystals with such strongly damped phonons, it was typically a factor of 1.4 from the measured value, and mostly too low."}, "notes": ["The conductivity is a mean over directions, for the perfect lattice as it is at 0 K, whether or not that survives to this temperature.", "The force constants were fitted to the forces in 30 randomly displaced supercells, with Born charges found by perturbation theory with r²SCAN.", "The strongest bonds set the cubic forces' share, which says little of a loosely held atom.", "The carriers' medians are weighted by the heat that each mode carries, and that of the free path needn't be the product of the other two. These medians follow whichever modes still carry the heat, so more scattering can raise them.", "Branches are counted from the lowest at each wavevector.", "The phonons' mesh has 75 wavevectors, and a listed mode's share of the heat is that of all its equivalent wavevectors together. The modes nearest Γ also stand for the longer waves that the mesh misses, so their shares, and those of the lowest frequencies, depend on the mesh.", "Tunnelling between branches is in the conductivity, and is left out of the shares of the heat and of the medians.", "Wavevectors q are in the reciprocal axes of the conventional cell.", "The remaining notes are on the crystal's structure and ground state.", "The gap in r²SCAN is typically 20 to 30% too narrow, by our tests."], "caution": "Some of these results are doubtful; see the notes after them.", "values": {"conductivity_W_per_m_K": 1.2, "conductivity_by_axis_W_per_m_K": {"a": 1.3, "b": 1.3, "c": 1.0}, "isotopically_pure_conductivity_W_per_m_K": 1.2, "conductivity_in_100_nm_grains_W_per_m_K": 1.1, "conductivity_by_axis_within_one_100_nm_grain_W_per_m_K": {"a": 1.2, "b": 1.2, "c": 0.94}, "frequency_below_which_heat_is_carried_in_100_nm_grains_cm-1": {"50%": 75, "90%": 278}, "percent_of_heat_by_the_lowest_three_branches_in_100_nm_grains": 33, "lattice_thermal_diffusivity_mm2_per_s": 0.51, "isochoric_heat_capacity_MJ_per_m3_K": 2.34, "heat_carriers": {"median_free_path_nm": 6.0, "median_speed_km_per_s": 1.8, "median_lifetime_ps": 3.3, "percent_of_heat_capacity_that_carries_half_the_heat": 0.78}, "frequency_below_which_heat_is_carried_cm-1": {"50%": 70, "90%": 259}, "percent_of_heat_by_frequency_cm-1": {"0 to 50": 42, "50 to 100": 25, "100 to 150": 10, "150 to 200": 7, "200 to 250": 5, "250 to 300": 4, "300 to 350": 1, "350 to 400": 1, "400 to 450": 1, "over 450": 5}, "percent_of_heat_by_branch": {"1": 21, "2": 17, "3": 1, "4": 0, "5": 4, "6": 2, "7 to 144": 54}, "modes_that_carry_the_most_heat": [{"branch": 1, "at": "q = (1/5, 0, 0)", "equivalent_wavevectors": 6, "frequency_cm-1": 28, "speed_km_per_s": 2.6, "lifetime_ps": 12, "percent_of_heat": 10.6}, {"branch": 2, "at": "q = (1/5, 0, 0)", "equivalent_wavevectors": 6, "frequency_cm-1": 31, "speed_km_per_s": 2.6, "lifetime_ps": 11, "percent_of_heat": 10.1}, {"branch": 11, "at": "q = (1/5, 0, 1/3)", "equivalent_wavevectors": 12, "frequency_cm-1": 76, "speed_km_per_s": 2.8, "lifetime_ps": 4.0, "percent_of_heat": 8.8}, {"branch": 1, "at": "q = (1/5, 0, 1/3)", "equivalent_wavevectors": 12, "frequency_cm-1": 37, "speed_km_per_s": 1.8, "lifetime_ps": 7.1, "percent_of_heat": 6.3}, {"branch": 2, "at": "q = (0, 0, 1/3)", "equivalent_wavevectors": 2, "frequency_cm-1": 33, "speed_km_per_s": 2.5, "lifetime_ps": 9.6, "percent_of_heat": 3.7}, {"branch": 1, "at": "q = (0, 0, 1/3)", "equivalent_wavevectors": 2, "frequency_cm-1": 33, "speed_km_per_s": 2.5, "lifetime_ps": 9.6, "percent_of_heat": 3.7}, {"branch": 5, "at": "q = (1/5, 0, 0)", "equivalent_wavevectors": 6, "frequency_cm-1": 48, "speed_km_per_s": 2.3, "lifetime_ps": 4.4, "percent_of_heat": 3.3}, {"branch": 2, "at": "q = (1/5, 0, 1/3)", "equivalent_wavevectors": 12, "frequency_cm-1": 39, "speed_km_per_s": 1.6, "lifetime_ps": 4.0, "percent_of_heat": 2.7}], "heat_capacity_weighted_anharmonic_linewidth_percent_of_frequency": 4.1, "cubic_forces_at_classical_thermal_displacements_percent_of_harmonic": 16, "four_phonon_percent_of_heat_carrying_phonons_scattering": 12, "tunnelling_percent_of_conductivity": 44}, "structure": {"cell": {"a": 8.101, "c": 10.581}, "sites": [["Li", "6c", 0.2262, 0, 0], ["Li", "6c", 0.2671, 0, 0.3615], ["Ba", "6c", 0.4265, 0, 0.6486], ["Si", "2a", 0, 0, 0.2327], ["Si", "4b", "1/3", "2/3", 0.4022], ["O", "2a", 0, 0, 0.391], ["O", "4b", "1/3", "2/3", 0.2481], ["O", "6c", 0.1926, 0, 0.1859], ["O", "12d", 0.2241, 0.4462, 0.9529]], "relaxed_in": "r²SCAN", "starting_structure": "a measured one from the Crystallography Open Database"}, "ground_state": {"method": "r²SCAN", "program": "dft", "energy_above_hull_meV_per_atom": 0, "magnetic_order": "none"}, "notes_on_the_results": {"notes": ["The conductivity would be 9% higher without four-phonon scattering, and unchanged in the relaxation-time approximation.", "Our own correction for the longest sound waves, which phono3py's mesh samples poorly, gives 10% of the conductivity.", "The grains' walls are taken to scatter every phonon. The conductivity in grains includes 0.53 W/(m K) of tunnelling, which was calculated again with the walls' scattering added to the modes' widths. The values by axis within one grain include tunnelling.", "Tunnelling isn't calculated again for the mean values without four-phonon scattering and with one isotope of each element, but is held at 0.53 W/(m K).", "By the fitted force constants, the lowest optical mode at Γ is 41 cm⁻¹, with 83% of its kinetic energy on Ba and 13% on O; and the lowest mode of the waves that double the cell, at L, is 40 cm⁻¹, with 92% of its kinetic energy on Ba. A mode can be low because its atoms are heavy, so these shares needn't show which atom is held most loosely.", "At 300 K its phonons are strongly damped. Heat then also shifts their frequencies, which is left out, and can change the value by a third or more.", "A separate calculation of its harmonic spectrum, by frozen waves, found no imaginary mode at its own wavevectors."]}, "run_times": {"this_property": ["Drawing of randomly displaced supercells: 3 s on 4 vCPUs (AMD EPYC).", "r²SCAN single point, 34 runs: from 11 s (144 atoms, 2 k-points) to 47 s (240 atoms, 4 k-points) on 16 vCPUs (AMD EPYC), summing to 12 min.", "r²SCAN DFPT permittivity and Born charges with their ground state (48 atoms, 3×3×3 k-mesh, further k-points of its own for the field's response): 30 s on 16 vCPUs (AMD EPYC).", "phono3py and FourPhonon, phonon Boltzmann transport with three-phonon scattering and randomly sampled four-phonon processes, after a fit of force constants to given forces (48 atoms, 75 three-phonon q-points): 4.6 min on 16 vCPUs (AMD EPYC).", "Together these used 4.5 vCPU-hours."]}}